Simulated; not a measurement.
{"formula": "CsNp3O9", "space_group": "P6/mmm", "property": "band gap", "method": {"name": "HSE06, without phonons or spin–orbit coupling", "program": "dft", "known_error": "We have no test on such magnets, and in our tests on four magnetic dioxides of actinides HSE06 missed the measured gap by 0.3 eV on average."}, "notes": ["Whether the gap is direct is judged in the zone of the magnetic cell, which is twice as large as the crystal's primitive cell and folds its bands.", "HSE06 with spin–orbit coupling isn't set up here for magnets.", "Spin–orbit coupling, which is left out, splits a partly filled f shell, and may change this gap markedly.", "The remaining notes are on the crystal's structure and ground state.", "A partly filled 5f shell has several states in r²SCAN, and a calculation can end in one that is up to 0.1 eV per atom above the lowest, with another gap and another ranking of the magnetic orders.", "The ground state's moments on neptunium are the spins alone, without the orbital moments that spin–orbit coupling brings. The real moments on neptunium, and their order, may be quite different, or they may vanish.", "r²SCAN puts the filled 5f levels of neptunium too high and the empty ones too low, so the real gap may be much wider than r²SCAN's, as it was by 1.5 to 2 eV in our tests of three dioxides.", "The ground state's two gaps alone don't show whether spin–orbit coupling has inverted the bands.", "r²SCAN can choose the wrong magnetic order, or give one to a crystal that really has none."], "caution": "The crystal's structure or ground state is in some doubt; see the notes after the results.", "structure": {"cell": {"a": 7.98, "c": 4.13}, "sites": [["Cs", "1a", 0, 0, 0], ["Np", "3g", 0.5, 0, 0.5], ["O", "3f", 0.5, 0, 0], ["O", "6m", 0.2065, 0.413, 0.5]], "relaxed_in": "r²SCAN", "starting_structure": "a calculated one from the Alexandria database"}, "values": {"band_gap_eV": 2.44, "gap_type": "direct", "least_direct_gap_eV": 2.44, "band_gap_with_spin_orbit_eV": null}, "ground_state": {"method": "r²SCAN", "program": "dft", "energy_above_hull_meV_per_atom": 7, "band_gap_eV": 0.55, "band_gap_with_spin_orbit_eV": 0.08, "magnetic_order": "antiferromagnetic", "kind_of_order_is_decided_in_this_method": false}, "notes_on_the_results": {"notes": ["The remaining notes are on the crystal's structure and ground state.", "The magnetic order is undecided, since the lowest states are too close to rank with confidence.", "In its magnetic order, a distortion strains the crystal by up to 0.7% and shifts atoms by up to 0.07 Å, which is averaged out in the structure that is given."]}, "run_times": {"this_property": ["HSE06 single point with band energies, 2 runs (26 atoms, 16 k-points, bands at 3 k-points, spin-polarised): 4.2 to 9.9 min each on 16 vCPUs.", "PBEsol+U single point, 2 runs (26 atoms, 2×2×2 k-mesh, spin-polarised): 29 to 46 s each on 4 vCPUs (Intel Xeon).", "PBEsol+U search for the lowest filling of the orbitals (26 atoms, 2×2×2 k-mesh, spin-polarised, light settings): 2.4 min on 4 vCPUs (Intel Xeon).", "Together these used 4.0 vCPU-hours."]}}